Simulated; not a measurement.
{"formula": "Ba2Au6Ga", "space_group": "P-3m1", "property": "optical response and colour of a metal", "method": {"name": "r²SCAN", "program": "dft", "known_error": "In our tests on 21 metals, its reflectance near 633 nm missed the measured one by 4 percentage points in the median, but by 19 to 28 in copper, TiN and AuAl₂, and in an earlier test by 38 in VN."}, "notes": ["The spectrum is that of independent particles, without local fields or spin–orbit coupling. The free electrons' damping isn't calculated, but taken as 0.1 eV. The transitions between bands are smeared by 0.1 eV, and their lifetimes, which would smooth peaks and dips, are left out.", "A reflectance is a flat surface's at normal incidence, and the colour is that of its mirror reflection in daylight. They and ε are means over polarisations. The film is free-standing and has that mean ε, and the sunlight is AM1.5G. The sphere is far smaller than the wavelength, and a value for a range is a mean over photon energy.", "r²SCAN puts the filled d bands of Au too high, so any transitions from them begin too low, in a true metal by some tenths of an eV.", "The lowest plasmon is taken as the first energy at which ε₁ rises through zero with an ε₂ under 2, or under 5 if that zero is sharp. The strongest peak of energy loss can lie far higher. Over 8 eV ε₁ often grazes zero, so the plasmon can be many eV wide, and another zero could have counted. Its energy hasn't been tested against measurement."], "values": {"unscreened_plasma_energy_of_free_electrons_eV": 4.39, "least_unscreened_plasma_energy_over_polarisations_eV": 3.95, "polarisation_of_plasmon_and_onset": "across c", "lowest_plasmon_eV": 10.25, "interband_onset_eV": null, "reflectance_percent": {"450 nm": 55, "550 nm": 59, "633 nm": 56, "650 nm": 56}, "permittivity_at_633_nm": {"ε1": -3.3, "ε2": 18}, "interband_ε2": {"0.5 eV": 47, "0.75 eV": 39, "1 eV": 30, "1.25 eV": 26, "1.5 eV": 20, "2 eV": 18, "3 eV": 6.9, "5 eV": 6.4}, "plasmonic_quality_−ε1/ε2_at_633_nm": 0.18, "colour_CIELAB": {"L*": 81, "a*": -3, "b*": 3, "C*": 5}, "sunlight_absorbed_by_an_opaque_piece_percent": 39, "daylight_through_a_10_nm_film_percent": 27, "width_of_hyperbolic_range_eV": 0.0, "absorption_of_a_small_sphere_in_water_um2_per_um3": {"400 to 700 nm": 24, "700 to 1350 nm": 6.1}, "mean_interband_ε2_from_800_to_2500_nm": 32}, "structure": {"cell": {"a": 6.402, "c": 5.947}, "sites": [["Ba", "2d", "1/3", "2/3", 0.1698], ["Au", "6i", 0.1764, 0.8236, 0.6845], ["Ga", "1a", 0, 0, 0]], "relaxed_in": "r²SCAN", "starting_structure": "a calculated one from the Alexandria database"}, "ground_state": {"method": "r²SCAN", "program": "dft", "energy_above_hull_meV_per_atom": 96, "magnetic_order": "none"}, "notes_on_the_results": {"notes": ["The free electrons' plasma energy is 4.39 eV (4.6 across c and 3.9 along c). The plasmon is given for light polarised across c, where the crystal conducts best. That polarisation's ε₁ first rises through zero at 4.25 eV, but with an ε₂ of 4.8 that is too damped to count as a plasmon. With such a loss a zero counts only if its width is under a fifth of its energy, and this one's width is 3.00 eV. The lowest zero that is sharp, or has little loss, is the plasmon at 10.25 eV.", "Up to 8 eV, the mean ε₂ of the transitions between bands has a local peak of 6.7 at 4.9 eV. For light polarised across c, the ε₂ of the transitions between bands is already over 1 at 0.3 eV, the lowest energy that is looked at, so no onset is given. A clear window, in which it stays under 1 just above the plasmon, is looked for only where the plasmon lies under 5 eV.", "Between 0.5 and 5 eV, a small sphere of it in water absorbs with its most prominent peak at 3.72 eV, where its cross-section for each volume is 64 μm² per μm³ and ε is −2.1 + 4.8i for the polarisation that absorbs most. The sphere's plasmon needs ε₁ near −3.5 and a small ε₂.", "From 3.03 eV to 4.25 eV, ε₁ is negative for one polarisation and positive for another, and that is the widest of several such stretches. But to count as hyperbolic it has to be larger in size than ε₂ in both, and no such range is 0.05 eV wide. Within that stretch it comes nearest at 3.84 eV, where ε is −1.5 + 4.7i across c and 1.7 + 6.2i along c."]}, "run_times": {"this_property": ["r²SCAN single point with independent-particle optics (9 atoms, 384 k-points, 145 bands, k·p interpolation between the k-points): 77 s on 4 vCPUs (AMD EPYC)."]}}